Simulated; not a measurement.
{"formula": "ZrCrSi", "space_group": "Pnma", "property": "phonon spectrum", "method": {"name": "harmonic phonons by finite displacements in r²SCAN", "program": "The DFT code for the forces and phonopy 4.13 for the interpolation, with our own scripts for the force constants and sums", "known_error": "In our tests on crystals that r²SCAN makes magnetic metals, the highest optical frequency at Γ, without any longitudinal shift, was typically 4% from the measured one and at worst 19% (12 crystals), but it gave a stable ferromagnet (hcp Co) a large imaginary mode in two programs."}, "notes": ["The force constants are from frozen waves at 10 distinct wavevectors, on a superlattice that is at least 13 Å across.", "The electrons are smeared by 0.15 eV, which weakens any anomaly that comes from the Fermi surface.", "The sums over the modes are given whether or not the crystal survives to each temperature, and leave out anharmonicity, thermal expansion, the electrons' part and the spins' part.", "The k-points can move a metal's low modes far: in our tests a denser mesh raised one by half in one metal, and made a large imaginary one real in another.", "An instability that the Fermi surface causes between the calculated wavevectors could be missed, as could a weak one to a uniform strain.", "The Debye temperature is that of a Debye spectrum with the same mean frequency, and can lie far from the usual one, which rests on the sound waves.", "The dispersion's lines are in the reciprocal axes of the conventional cell, and run from Γ up to the wave that doubles the primitive cell. A point with * is interpolated, which is least sure for the lowest branches, and can make a real mode imaginary.", "Wavevectors q are in the reciprocal axes of the conventional cell.", "The remaining notes are on the crystal's structure and ground state.", "A real form can lie above another if it is made at high pressure or temperature. DFT can also misrank two forms, as r²SCAN puts rutile above anatase, and hcp Co above bcc.", "r²SCAN puts the magnetic metals Cr, Fe and Co too low in energy beside many of their compounds, so one that has been made can seem unstable, most of all where that element is among its competing phases.", "r²SCAN can give a metal moments that are too large, or that the real one lacks, and can choose the wrong order.", "r²SCAN's large moments on Cr made several metals' volumes over 5% too large in our tests."], "caution": "The crystal's structure or ground state is in some doubt; see the notes after the results.", "values": {"has_imaginary_modes": false, "highest_frequency_cm-1": 377, "optical_frequencies_at_gamma_cm-1": [129, 140, 147, 156, 165, 169, 175, 176, 184, 190, 190, 193, 193, 197, 198, 204, 206, 219, 230, 235, 251, 299, 313, 332, 342, 342, 346, 350, 353, 355, 364, 371, 374], "frequencies_at_zone_boundary_cm-1": {"q = (0, 0, 1/2)": [81, 81, 88, 88, 128, 128, 160, 160, 177, 177, 177, 177, 187, 187, 189, 189, 201, 201, 202, 202, 220, 220, 236, 236, 324, 324, 328, 328, 343, 343, 353, 353, 357, 357, 372, 372], "q = (0, 1/2, 0)": [90, 90, 115, 115, 144, 144, 157, 157, 165, 165, 166, 166, 179, 179, 191, 191, 197, 197, 203, 203, 222, 222, 231, 231, 326, 326, 328, 328, 357, 357, 362, 362, 365, 365, 377, 377], "q = (1/2, 0, 0)": [92, 92, 109, 109, 141, 141, 145, 145, 160, 160, 174, 174, 185, 185, 194, 194, 203, 203, 204, 204, 222, 222, 247, 247, 307, 307, 337, 337, 345, 345, 351, 351, 357, 357, 372, 372], "q = (1/2, 1/2, 1/2)": [96, 96, 96, 96, 164, 164, 164, 164, 166, 166, 166, 166, 181, 181, 181, 181, 196, 196, 196, 196, 228, 228, 228, 228, 329, 329, 329, 329, 354, 354, 354, 354, 371, 371, 371, 371], "q = (1/2, 1/2, 0)": [101, 101, 101, 101, 154, 154, 154, 154, 171, 171, 171, 171, 177, 177, 177, 177, 200, 200, 200, 200, 230, 230, 230, 230, 329, 329, 329, 329, 355, 355, 355, 355, 371, 371, 371, 371], "q = (0, 1/2, 1/2)": [104, 104, 104, 104, 147, 147, 156, 156, 166, 166, 168, 168, 178, 178, 189, 189, 197, 197, 207, 207, 223, 223, 227, 227, 326, 326, 327, 327, 354, 354, 362, 362, 370, 370, 375, 375], "q = (1/2, 0, 1/2)": [122, 122, 124, 124, 132, 132, 134, 134, 161, 161, 170, 170, 194, 194, 195, 195, 196, 196, 199, 199, 216, 216, 235, 235, 323, 323, 330, 330, 345, 345, 351, 351, 359, 359, 368, 368]}, "dispersion_cm-1": {"(ζ, 0, 0)": {"ζ = 0": [0, 0, 0, 129, 140, 147, 156, 165, 169, 175, 176, 184, 190, 190, 193, 193, 197, 198, 204, 206, 219, 230, 235, 251, 299, 313, 332, 342, 342, 346, 350, 353, 355, 364, 371, 374], "ζ = 1/4*": [49, 58, 79, 126, 135, 146, 150, 150, 170, 173, 174, 184, 186, 188, 190, 197, 198, 201, 202, 206, 218, 226, 241, 250, 302, 311, 333, 340, 343, 348, 348, 353, 355, 361, 371, 374], "ζ = 1/2": [92, 92, 109, 109, 141, 141, 145, 145, 160, 160, 174, 174, 185, 185, 194, 194, 203, 203, 204, 204, 222, 222, 247, 247, 307, 307, 337, 337, 345, 345, 351, 351, 357, 357, 372, 372]}, "(0, ζ, 0)": {"ζ = 0": [0, 0, 0, 129, 140, 147, 156, 165, 169, 175, 176, 184, 190, 190, 193, 193, 197, 198, 204, 206, 219, 230, 235, 251, 299, 313, 332, 342, 342, 346, 350, 353, 355, 364, 371, 374], "ζ = 1/4*": [93, 96, 105, 131, 132, 137, 138, 157, 165, 165, 170, 176, 176, 190, 194, 196, 196, 199, 199, 202, 213, 228, 234, 243, 305, 323, 333, 339, 352, 353, 357, 364, 364, 365, 370, 375], "ζ = 1/2": [90, 90, 115, 115, 144, 144, 157, 157, 165, 165, 166, 166, 179, 179, 191, 191, 197, 197, 203, 203, 222, 222, 231, 231, 326, 326, 328, 328, 357, 357, 362, 362, 365, 365, 377, 377]}, "(0, 0, ζ)": {"ζ = 0": [0, 0, 0, 129, 140, 147, 156, 165, 169, 175, 176, 184, 190, 190, 193, 193, 197, 198, 204, 206, 219, 230, 235, 251, 299, 313, 332, 342, 342, 346, 350, 353, 355, 364, 371, 374], "ζ = 1/4*": [42, 45, 68, 115, 123, 147, 160, 168, 172, 173, 177, 185, 186, 189, 191, 194, 196, 198, 205, 205, 218, 227, 232, 245, 309, 319, 331, 338, 343, 345, 351, 353, 356, 361, 371, 374], "ζ = 1/2": [81, 81, 88, 88, 128, 128, 160, 160, 177, 177, 177, 177, 187, 187, 189, 189, 201, 201, 202, 202, 220, 220, 236, 236, 324, 324, 328, 328, 343, 343, 353, 353, 357, 357, 372, 372]}}, "density_of_states": {"bin_width_cm-1": 20, "percent_of_modes": [0, 0, 0, 1, 4, 4, 5, 8, 13, 15, 8, 8, 1, 0, 0, 2, 9, 10, 12]}, "mean_frequency_cm-1": 231, "mean_frequency_by_element_cm-1": {"Zr": 174, "Cr": 202, "Si": 317}, "debye_temperature_of_the_mean_frequency_K": 443, "widest_gap_cm-1": 48, "branch_groups": [{"branches": 24, "range_cm-1": [0, 251], "kinetic_energy_percent": {"Zr": 47, "Cr": 44}}, {"branches": 12, "range_cm-1": [299, 377], "kinetic_energy_percent": {"Si": 84, "Cr": 11}}], "zero_point_energy_meV_per_atom": 43.0, "vibrational_free_energy_meV_per_atom": {"50 K": 43, "100 K": 41, "200 K": 29, "298 K": 6, "600 K": -102, "1000 K": -305}, "vibrational_entropy_J_per_K_mol_atoms": {"50 K": 1.2, "100 K": 6.3, "200 K": 17.3, "298 K": 25.7, "600 K": 42.1, "1000 K": 54.6}, "isochoric_heat_capacity_J_per_K_mol_atoms": {"50 K": 3.6, "100 K": 11.6, "200 K": 19.6, "298 K": 22.3, "600 K": 24.2, "1000 K": 24.7}, "isochoric_specific_heat_at_298_K_J_per_g_K": 0.39, "mean_on_site_force_constant_N_per_m": {"Zr": 179, "Cr": 140, "Si": 176}, "rms_displacement_along_one_axis_at_298_K_Å": {"Zr": 0.062, "Cr": 0.074, "Si": 0.07}, "rms_displacement_along_one_axis_at_0_K_Å": {"Zr": 0.034, "Cr": 0.043, "Si": 0.047}, "rms_displacement_by_axis_at_298_K_Å": {"Zr": {"a": 0.061, "b": 0.063, "c": 0.061}, "Cr": {"a": 0.069, "b": 0.087, "c": 0.063}, "Si": {"a": 0.066, "b": 0.067, "c": 0.077}}}, "structure": {"cell": {"a": 6.721, "b": 3.7, "c": 7.93}, "sites": [["Zr", "4c", 0.0324, 0.25, 0.1709], ["Cr", "4c", 0.1309, 0.25, 0.5586], ["Si", "4c", 0.2631, 0.25, 0.8643]], "relaxed_in": "r²SCAN", "starting_structure": "a calculated one from the Materials Project"}, "ground_state": {"method": "r²SCAN", "program": "dft", "energy_above_hull_meV_per_atom": 25, "magnetic_order": "antiferromagnetic"}, "notes_on_the_results": {"notes": ["The zone's boundary is listed only where a wave doubles the cell. The softest mode there has 58% of its kinetic energy on Zr, 27% on Cr and 15% on Si, and moves the atoms mostly along a.", "The forces are those of its calculated antiferromagnetic order at 0 K.", "The remaining notes are on the crystal's structure and ground state.", "The crystal lies 25 meV per atom above another structure of this formula, one built by analogy with a form of ZrVSi, in space group P4/nmm."]}, "run_times": {"this_property": ["r²SCAN single point, 69 runs (spin-polarised): from 43 s (12 atoms, 512 k-points) to 11 min (48 atoms, 128 k-points) on 16 vCPUs (AMD EPYC), summing to 4.0 h.", "phonopy, phonon spectrum and thermal properties from given force constants (12 atoms): 2 s on 4 vCPUs (AMD EPYC).", "phonopy, phonon density of states from given force constants (12 atoms): 2 s on 4 vCPUs (AMD EPYC).", "phonopy, phonon dispersion from given force constants (12 atoms): 1 s on 4 vCPUs (AMD EPYC).", "Together these used 64 vCPU-hours."]}}